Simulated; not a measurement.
{"formula": "Y2MgIn3", "space_group": "Fmmm", "property": "plasma frequency and Fermi velocity", "method": {"name": "r²SCAN", "program": "The DFT code and BoltzTraP2 26.3.1", "known_error": "In our tests on 28 metals, its plasma frequencies missed the measured ones by 13% in the median and were mostly too high, most of all in the magnets Fe and FeSn, at 1.7 and 2.6 times the measured."}, "notes": ["BoltzTraP2 interpolated the bands from 840 irreducible k-points. The sums over the Fermi surface are at 300 K, without spin–orbit coupling. The plasma frequency is Drude's, unscreened. All electrons are taken to have one mean free path λ, which isn't calculated. Correlations that make electrons heavier are left out."], "values": {"plasma_frequency_eV": 3.33, "rms_fermi_velocity_1e5_m_per_s": 4.75, "resistivity_times_mean_free_path_1e-16_ohm_m2": 23.1, "lowest_plasma_frequency_eV": 3.0, "highest_plasma_frequency_eV": 3.57, "resistivity_times_mean_free_path_along_best_axis_1e-16_ohm_m2": 20.4, "resistivity_times_mean_free_path_along_worst_axis_1e-16_ohm_m2": 27.8}, "structure": {"cell": {"a": 7.17, "b": 9.848, "c": 17.036}, "sites": [["Y", "8f", 0.25, 0.25, 0.25], ["Y", "8g", 0.2479, 0, 0], ["Mg", "8i", 0, 0, 0.3326], ["In", "8i", 0, 0, 0.1681], ["In", "16m", 0, 0.2475, 0.4158]], "relaxed_in": "r²SCAN", "starting_structure": "a calculated one from the Alexandria database"}, "ground_state": {"method": "r²SCAN", "program": "dft", "energy_above_hull_meV_per_atom": 35, "magnetic_order": "none"}, "notes_on_the_results": {"notes": ["The plasma frequency is 3.57 eV along b, 3.40 along c and 3.00 along a, with a root mean square of 3.33. On their own k-mesh, these sums have 0.47 states per eV and atom at the Fermi level.", "The resistivity times λ is 20.4 × 10⁻¹⁶ Ω m² along b, 22.4 along c and 27.8 along a, with a harmonic mean of 23.1."]}, "run_times": {"this_property": ["r²SCAN single point with band energies, 7 runs (12 atoms, 189 k-points): from 10 s (bands at 51 k-points) to 39 s (bands at 320 k-points) on 16 vCPUs (AMD EPYC), summing to 3.1 min.", "BoltzTraP2, band interpolation and Boltzmann transport, 4 runs (12 atoms, 7 bands): from 3 s (51 irreducible k-points) to 5 s (840 irreducible k-points) on 4 vCPUs (AMD EPYC), summing to 16 s.", "Together these used 51 vCPU-minutes."]}}